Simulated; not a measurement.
{"formula": "Li3NdBi2", "space_group": "P-3m1", "property": "orbital make-up of the electronic states", "method": {"name": "r²SCAN, with Löwdin's projections of the states", "program": "our DFT code", "known_error": "In our tests on 61 crystals, our DFT code and VASP agreed within 0.05 eV on a centre and 1 point on a share nine times in ten, but another choice of orbitals often changes a share by 10 to 60% of itself, and typically moves a centre by 0.1 eV, or by 0.3 for an early metal's d and 0.7 for a metal's p."}, "notes": ["Our DFT code projects the states on free atoms' orbitals, made orthogonal by Löwdin's method, and our own script averages over energy, so counts and shares are approximate.", "A shell's centre is the mean energy of the middle 80% of its filled states, over all its element's atoms, and its marks are the means around their 10% and 90% points. Its count includes its share of the bonds, so a formally empty shell has one too.", "Energies are from the Fermi level, and states are counted down to −17 eV. A shell may have gaps between its marks, so its centre is a mean and needn't be a level. Weight in a distant band can pull a mark far out, and the centre too.", "Densities of states are of both spins, and are converged to about 5%, except beside narrow peaks and in dips. Those at the Fermi level are averaged over about 0.1 eV, so beside a steep edge they take in its tail.", "The rest of the states lies in shells that aren't named, such as most elements' outer s, or in no orbital, as between the atoms. Most metals' empty p shells aren't projected on, so their neighbours' counts and shares take in part of that weight.", "The d shell of Nd is wide enough to take in part of the neighbours' states, so its weight in the filled states and at the Fermi level can be too high.", "These states are calculated without spin–orbit coupling, which would split Bi 6p.", "The remaining notes are on the crystal's structure and ground state.", "Nd is calculated as trivalent, with its 4f electrons held in the core, so their moment and levels are left out. Its PAW file is pslibrary's, regenerated with an added f projector that was set by agreement with VASP.", "The ground state's values with spin–orbit coupling are our DFT code's without it, plus the changes that VASP finds in r²SCAN, since our DFT code can't add it with our PAW files that hold 4f electrons in the core."], "caution": "The crystal's structure or ground state is in some doubt; see the notes after the results.", "values": {"filled_shells": {"Nd 5d": {"electrons_per_atom": 2.0, "centre_eV": null, "lower_mark_eV": null, "upper_mark_eV": -1.4}, "Bi 6s": {"electrons_per_atom": 1.7, "centre_eV": -10.97, "lower_mark_eV": -11.3, "upper_mark_eV": -10.1}, "Bi 6p": {"electrons_per_atom": 4.3, "centre_eV": -2.45, "lower_mark_eV": -3.8, "upper_mark_eV": -1.2}}, "states_at_the_fermi_level_per_eV_per_atom": 0.027, "mean_states_per_eV_per_atom_in_ranges_from_the_fermi_level": {"−1.5 to 0 eV": 0.2, "−0.3 to 0 eV": 0.016, "0 to 0.3 eV": 0.088, "0 to 1.5 eV": 0.29}, "shares_at_the_fermi_level_percent": {"Nd 5d": 65, "Bi 6p": 24, "the rest": 11}, "states_at_the_fermi_level_per_eV_per_atom_of_its_element": {"Nd 5d": 0.1, "Bi 6s": 0.0, "Bi 6p": 0.019}}, "structure": {"cell": {"a": 4.688, "c": 7.48}, "sites": [["Li", "1a", 0, 0, 0], ["Li", "2d", "1/3", "2/3", 0.146], ["Nd", "1b", 0, 0, 0.5], ["Bi", "2d", "1/3", "2/3", 0.7537]], "relaxed_in": "r²SCAN", "starting_structure": "a measured one from the Crystallography Open Database"}, "ground_state": {"method": "r²SCAN", "program": "our DFT code", "energy_above_hull_meV_per_atom": 0, "magnetic_order_without_4f_moments": "none"}, "notes_on_the_results": {"notes": ["Part of Nd 5d lies far down, among the s bands, which pull its lower mark down to −7.2 eV, and can pull its centre too, which comes out at −2.46 eV, so neither is given as a value.", "Within 1.5 eV of the Fermi level the density of states, per eV and atom and averaged over about 0.1 eV, is highest (0.55) at the lower end of that range. Within 1.5 eV of the Fermi level it is lowest (0.013) at −0.10 eV.", "The remaining notes are on the crystal's structure and ground state.", "The ground state's bands, in r²SCAN, touch or overlap only slightly, and that functional can close a real gap.", "Spin–orbit coupling takes the ground state's density of states at the Fermi level from 0.03 to 0.09 per eV per atom."]}, "run_times": {"this_property": ["Our DFT code, r²SCAN single point with density of states (6 atoms, 405 k-points, 2,304-point k-mesh for the density of states): 7 s on 16 vCPUs (AMD EPYC)."]}}